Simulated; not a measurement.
{"formula": "RbZn2(BO3)Cl2", "space_group": "R32", "property": "point defect", "of": {"defect": "Zn vacancy"}, "method": {"name": "r²SCAN supercell at one k-point, searched from several starting structures in PBEsol, corrected for its size, and set against HSE06's band edges", "program": "VASP 6.6.1, with our DFT code for the band edges and the permittivity, and pydefect 0.10.1 for the correction", "known_error": "This sort of defect wasn't checked systematically, but donors' levels deeper than 0.1 eV were 0.4 eV from measured ones on average, and anion vacancies' 0.6 eV, and localised holes were up to 0.8 eV too deep; formation energies were 0.5 eV off for Schottky and Frenkel pairs, nearly all in halides, and a like calculation of neutral oxygen vacancies was 0.8 eV off."}, "notes": ["Charges from +2 to −2 were calculated, in a supercell of 54 atoms whose images lie 9.9 Å apart. There, at one mean-value k-point, away from Γ, VASP relaxed 29 defect structures with PBEsol, and then, with r²SCAN, the best at each charge that the defect held. A relaxation stops, often at its first step in the second functional, once it is predicted to gain under 4 meV more in the first or 8 meV in the second, and that gain is counted. One that runs out of steps may have up to 50 meV left. The size correction (after Kumagai and Oba) uses a static permittivity of 4.5 to 5.2 by axis.", "At a charge of 0 or above, the vacancy's holes can bond the anions around it in many ways. So further starting structures brought those anions together, or moved one towards the empty site. The most promising new structures, if any, were also relaxed in r²SCAN, and count where it finds them clearly lower. A still lower one isn't ruled out.", "The remaining notes are on the crystal's structure and ground state.", "The gap in r²SCAN is typically 20 to 30% too narrow, by our tests."], "caution": "Some of these results are doubtful; see the notes after them.", "structure": {"cell": {"a": 4.972, "c": 27.379}, "sites": [["Rb", "3a", 0, 0, 0], ["Zn", "6c", 0, 0, 0.1926], ["B", "3b", 0, 0, 0.5], ["O", "9e", 0.7236, 0, 0.5], ["Cl", "6c", 0, 0, 0.275]], "relaxed_in": "r²SCAN", "starting_structure": "a calculated one from the Open Quantum Materials Database"}, "values": {"host_band_gap_eV": 5.61, "stable_charges": null, "transition_levels": [{"charges": "+2/+1", "above_valence_band_eV": null, "below_conduction_band_eV": null}, {"charges": "+1/0", "above_valence_band_eV": null, "below_conduction_band_eV": null}, {"charges": "0/-1", "above_valence_band_eV": null, "below_conduction_band_eV": null}, {"charges": "-1/-2", "above_valence_band_eV": 2.76, "below_conduction_band_eV": 2.85, "kind": "hole localised at the defect"}], "formation_energy_with_fermi_level_at_valence_band_top_eV": {"+2": 3.53, "+1": null, "0": 4.06, "-1": 5.55, "-2": 8.31}, "formation_energy_with_fermi_level_in_mid_gap_eV": 2.71, "growth_for_these_energies": {"favours_the_defect": "most", "chemical_potentials_from_elements_at_0_K_eV": {"Zn": -2.22}, "in_equilibrium_with": ["O₂ gas at 1000 K and 1 bar", "solid Zn₄B₆O₁₃ from the Materials Project", "solid Rb₂ZnCl₄ from the Materials Project"]}, "opposite_growth": {"chemical_potentials_from_elements_at_0_K_eV": {"Zn": 0.0}, "in_equilibrium_with": ["elemental Zn"], "adds_to_formation_energy_eV": 2.22}, "unpaired_electrons": {"+2": 0, "0": 0, "-1": 1, "-2": 0}, "capture_of_a_carrier": {"charge_before": -1, "captures": "electron", "zero_phonon_line_eV": 2.85, "relaxation_energy_eV": 1.81, "mean_phonon_energy_meV": 51, "huang_rhys_factor": null, "classical_barrier_to_nonradiative_capture_eV": 0.15, "emission_peak_if_radiative_eV": 1.04, "emission_width_at_300_K_eV": 0.82}}, "ground_state": {"method": "r²SCAN", "program": "our DFT code", "energy_above_hull_meV_per_atom": 0, "magnetic_order": "none"}, "notes_on_the_results": {"notes": ["Aligned by the mean electrostatic potential, HSE06's valence-band top lies 0.90 eV below r²SCAN's, and its conduction-band bottom 0.34 eV above r²SCAN's, whose gap is 4.37 eV with the supercell's settings. Unless it is said below, a deep level stays put while those edges move, so its depth changes by that edge's shift.", "The level (+1/0) isn't settled: at a charge of +1, its electron might trap itself in so polar a crystal, and no distortion that would trap it was calculated. Whatever that state's energy, the charges +2 and 0 cross 0.27 eV above the valence-band top and 5.34 eV below the conduction-band bottom. The charge of 0 may not be stable at all, since the state at a charge of +1 may lie lower. The level (0/−1) isn't settled, since if the localised hole comes out too deep, it comes out too near the valence band. The crossing (0/−2) doesn't depend on that, and lies 2.13 eV above the valence-band top. At the level (−1/−2) the hole is localised on and around one Cl (one with 3 Rb neighbours). Its energy is taken from the orbital that it empties, in the distorted cell with that orbital filled, since r²SCAN would spread it out, and moves with the valence-band top from r²SCAN to HSE06.", "At a charge of −2, one Rb atom nearby moves 1.6 Å towards the site, and then has 3 O at 2.95 to 3.01 Å, 3 Cl at 3.31 Å and 3 Zn at 3.59 Å. At a charge of 0, one Cl atom nearby moves 1.4 Å towards the site, and then has 1 O at 1.69 Å. At a charge of +2, one Cl atom nearby moves 2.1 Å, into the empty site, and then has 2 O at 1.62 Å. At a charge of −1 the defect has the localised hole. 51% of its orbital is on one Cl, with 36% on one O nearby. The Cl's 3 bonds to Rb, of 3.13 Å, lengthen by between 0.31 and 0.62 Å. The Cl moves 0.73 Å relative to those neighbours. Of the atoms that hold it, one Cl and one O close from 4.08 to 2.51 Å.", "At a charge of −1 the defect can capture an electron from the conduction-band bottom, which frees 2.85 eV. The atoms then move, by 9.1 amu^½ Å in mass-weighted distance, and give 1.81 eV to phonons, so the emission peaks at 1.04 eV. Of that relaxation, 0.35 eV is the correction for the cell's size, mostly for the ions' polarisation beyond it. The motion and its forces are only those within the cell. By the forces that set off that motion, the phonons' mean energy is 51 meV, and so the Huang–Rhys factor is 35. That makes the band 0.72 eV wide at half its height in the cold, and 0.82 eV at 300 K. The two states' parabolas cross 0.15 eV up, which is the classical barrier to capture without light. Any error in HSE06's gap passes into these energies. Stiff modes rule the phonons' mean energy, and far softer ones the atoms' motion, so that Huang–Rhys factor can't be trusted. In our tests in GaN, this method's emission peaks were 0.15 to 0.9 eV too low.", "These further numbers aren't settled. A state at a charge of +1 isn't counted, since this method can't put a further, loosely held hole on the same footing as the trapped first one. If it is counted, then by r²SCAN's own states, at +2, +1, 0, −1 and −2, without the trapped one, (+2/+1) lies 0.52 eV inside the valence band, and (+1/0) lies 1.06 eV above the valence-band top.", "There is only a bound on the energy at a charge of +1, so the levels on either side aren't settled. By this method a hole also traps itself in the perfect crystal, by 0.42 eV, so no more than the rest of its depth binds it to the defect.", "These numbers aren't settled, and are only for information. The charges that came out stable are +2, 0, −1 and −2. With the Fermi level at the valence-band top, the formation energy came out at 8.88 eV or less at a charge of +1. A bound isn't a run's energy, but that of the next charge with a weakly bound carrier added. Counted from the valence-band top, the runs put the level (+2/0) at 0.27 eV and the level (0/−1) at 1.49 eV.", "Cl₂ and O₂ are taken as no richer than at 1000 K and 1 bar, and all else is at 0 K. With the Fermi level less than 1.45 eV below the conduction-band bottom its energy is below zero, so it would form until it had pushed the Fermi level back.", "The size correction reaches 1.6 eV, so the energy at a charge of −2 is less sure. Only the nearest neighbours are listed, so longer bonds may be left out. HSE06 often makes so wide a gap too narrow, by a few tenths of an eV or, in the widest, by over 2 eV, so levels may lie further from one edge or both than is given, and one just inside the true gap may be missed. The edges' error also passes into the formation energies of charged states, and of those with a shallow or localised carrier."]}, "run_times": {"this_property": ["Our DFT code, r²SCAN single point (9 atoms, 49 k-points): 8 s on 4 vCPUs (AMD EPYC).", "Our DFT code, HSE06 single point with band energies (9 atoms, 32 k-points, bands at 1 k-point): 23 s on 16 vCPUs (AMD EPYC).", "Our DFT code, r²SCAN single point with band energies (9 atoms, 108 k-points, bands at 4 k-points): 10 s on 4 vCPUs (AMD EPYC).", "Our DFT code, r²SCAN DFPT Γ-point phonons, permittivity and Born charges with their ground state (9 atoms, 49 k-points, further k-points of its own for the field's response): 23 s on 16 vCPUs (AMD EPYC).", "pydefect, finite-size charge corrections, 32 runs: 2 to 4 s each on 4 vCPUs, summing to 75 s.", "Its runs, timed or not, include those on the perfect crystal, and any on an element, but not those behind its hull of competing phases."]}}